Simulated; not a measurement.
{"formula": "Sr5FeMo4O15", "space_group": "P1", "property": "relaxed structure and formation energy", "method": {"name": "r²SCAN+U (U = 2.5 eV on Fe and 2.7 eV on Mo)", "program": "dft", "known_error": "On oxides and halides with a U in our tests, it missed measured formation enthalpies by 0.03 eV per atom and volumes by 1% on average. Its competing phases and elements may have used one too. Put on one zero, their energies agreed within 0.13 meV per atom in nine of ten, but about one magnetic run in fifty ended in another state."}, "notes": ["A learned potential took the relaxation's first steps, and DFT finished it. No distortion of lower symmetry was looked for, except any that an order of spins or orbitals brings, so the crystal may be unstable against one.", "The hull is built from a list of measured and predicted phases of these elements, in the same method. Most of those were relaxed by a learned potential and then loosely by DFT, which in a few left the potential's cell as it was.", "The energies of the metals with a U, and of O₂, F₂ and Cl₂, each have a shift that is fitted to measured formation enthalpies.", "A label such as Sr1 counts that element's sites, in the structure's order.", "The formation energy is relative to fcc Sr (ferromagnetic in r²SCAN, unlike the real metal; the moments lower that metal by about 8 meV per Sr atom), Fe's fitted energy, Mo's fitted energy and O₂'s fitted energy.", "The gap in r²SCAN+U may be too narrow, but a U on Mo or W can also open a gap in a crystal that is really a metal.", "r²SCAN+U can choose the wrong magnetic order, or give one to a crystal that really has none.", "With a U, an order of the d orbitals can distort a crystal far more than it really does."], "caution": "Some of these results are doubtful; see the notes after them.", "values": {"formation_energy_eV_per_atom": -2.592, "energy_above_hull_meV_per_atom": 14, "band_gap_eV": 0.93, "density_g_per_cm3": 5.85, "volume_Å3_per_atom": 12.69, "magnetic_order": "antiferromagnetic", "kind_of_order_is_decided_in_this_method": true, "net_moment_μB_per_formula_unit": 0.0, "dimensions_of_bonding": 3, "is_polar": true, "nearest_neighbours_Å": {"Mo–O": 1.9, "Fe–O": 1.95, "Sr–O": 2.6}, "neighbours": {"Sr1, Sr2, Sr3, Sr4 and Sr5": "12 O at 2.60 to 3.22 Å [SrO₁₂ cuboctahedron]", "Fe": "6 O at 1.95 to 2.15 Å [FeO₆ octahedron, angles 86 to 94°]", "Mo1, Mo2 and Mo3": "6 O at 1.96 to 2.09 Å [MoO₆ octahedron, angles 86 to 94°]", "Mo4": "6 O at 1.90 to 2.01 Å [MoO₆ octahedron, angles 87 to 93°]", "O1, O3, O6, O12 and O14": "2 Mo at 1.93 to 2.09 Å (165 to 179° apart) and 4 Sr at 2.68 to 3.02 Å", "O2, O4, O9 and O10": "2 Mo at 1.97 to 2.07 Å (157 to 166° apart) and 4 Sr (2 at 2.60 to 2.66 and 2 at 3.03 to 3.22 Å)", "O5, O7, O8, O11, O13 and O15": "1 Fe at 1.95 to 2.15 Å, 1 Mo at 1.90 to 2.00 Å (Fe–O–Mo 174 to 177°) and 4 Sr at 2.68 to 2.93 Å"}, "shortest_distances_of_other_pairs_Å": {"Sr–Fe": 3.36, "Sr–Mo": 3.36, "Sr–Sr": 3.86, "Fe–Mo": 3.91, "Mo–Mo": 3.93}, "lowest_mixture_of_other_formulas": [{"formula": "SrMoO3", "space_group": "P-1", "share_of_atoms": 0.6, "formation_energy_eV_per_atom": -2.637, "structure_is_from": "the Materials Project"}, {"formula": "Sr2FeMoO6", "space_group": "P2_1/c", "share_of_atoms": 0.4, "formation_energy_eV_per_atom": -2.558, "structure_is_from": "our own calculations"}], "energy_above_that_mixture_meV_per_atom": 14}, "structure": {"cell": {"a": 5.603, "b": 6.922, "c": 8.972, "alpha": 74.31, "beta": 71.9, "gamma": 89.58}, "sites": [["Sr", "1a", 0, 0, 0], ["Sr", "1a", 0.19, 0.7935, 0.6219], ["Sr", "1a", 0.4032, 0.6024, 0.2022], ["Sr", "1a", 0.6022, 0.3908, 0.8129], ["Sr", "1a", 0.7939, 0.1873, 0.4192], ["Fe", "1a", 0.5899, 0.8951, 0.8144], ["Mo", "1a", 0.0015, 0.4961, 0.0117], ["Mo", "1a", 0.2027, 0.2918, 0.6107], ["Mo", "1a", 0.396, 0.0948, 0.2111], ["Mo", "1a", 0.7965, 0.6952, 0.4115], ["O", "1a", 0.036, 0.5153, 0.4967], ["O", "1a", 0.0566, 0.9212, 0.2913], ["O", "1a", 0.0997, 0.3932, 0.8131], ["O", "1a", 0.2396, 0.3201, 0.0999], ["O", "1a", 0.2868, 0.7053, 0.9079], ["O", "1a", 0.2962, 0.1875, 0.4095], ["O", "1a", 0.3874, 0.0833, 0.7116], ["O", "1a", 0.5078, 0.9941, 0.0142], ["O", "1a", 0.5267, 0.4704, 0.5243], ["O", "1a", 0.5359, 0.8559, 0.3347], ["O", "1a", 0.7091, 0.7894, 0.6007], ["O", "1a", 0.7291, 0.2757, 0.1258], ["O", "1a", 0.7835, 0.6814, 0.9151], ["O", "1a", 0.8887, 0.6008, 0.2192], ["O", "1a", 0.8913, 0.1029, 0.7037]], "relaxed_in": "r²SCAN+U (U = 2.5 eV on Fe and 2.7 eV on Mo)", "before_relaxation": {"source": "a calculated one from the Materials Project", "space_group": "C2/m", "cell": {"a": 17.203, "b": 5.762, "c": 7.005, "beta": 105.79}, "sites": [["Sr", "2a", 0, 0, 0], ["Sr", "4i", 0.1918, 0, 0.7852], ["Sr", "4i", 0.4058, 0, 0.5915], ["Fe", "2c", 0, 0, 0.5], ["Mo", "4i", 0.1986, 0, 0.2982], ["Mo", "4i", 0.4004, 0, 0.0996], ["O", "2b", 0, 0.5, 0], ["O", "4f", 0.25, 0.25, 0.5], ["O", "4i", 0.0982, 0, 0.4041], ["O", "4i", 0.3033, 0, 0.1964], ["O", "8j", 0.0497, 0.2485, 0.7033], ["O", "8j", 0.1489, 0.2464, 0.1011]]}}, "notes_on_the_results": {"notes": ["The crystal's relaxation began in space group C2/m with 25 atoms in the primitive cell, and didn't keep that symmetry.", "Through their 12 O, Sr1, Sr2 and Sr4 each share faces with 6 Sr, 2 Fe and 6 Mo, and corners with 12 Sr. Through their 12 O, Sr3 and Sr5 each share faces with 6 Sr, 1 Fe and 7 Mo, and corners with 12 Sr. Through its 6 O, Fe shares faces with 8 Sr, and corners with 6 Mo. Through their 6 O, Mo1 and Mo2 each share faces with 8 Sr, and corners with 2 Fe and 4 Mo (Mo–O–Mo 165 to 179°). Through their 6 O, Mo3 and Mo4 each share faces with 8 Sr, and corners with 1 Fe and 5 Mo (Mo–O–Mo 157 to 178°).", "No other structure of this formula was found to lie lower.", "Occupations of the d shells' natural orbitals, out of 1 for each spin, with U = 2.5 eV on Fe and 2.7 eV on Mo: Fe, majority 1.00 × 3, 0.99 × 2 and minority 0.23, 0.21, 0.16, 0.15, 0.11; Mo4, majority 0.96, 0.41, 0.40, 0.39, 0.36 and minority 0.37, 0.35, 0.32 × 2, 0.24; Mo3, majority 0.96, 0.95, 0.37, 0.35, 0.32 and minority 0.32, 0.31, 0.26, 0.22, 0.18; Mo1, majority 0.93, 0.92, 0.37, 0.34, 0.33 and minority 0.34, 0.31, 0.26, 0.22, 0.21. Other sites are left out.", "The electrons with a U may settle in several states, and this is the lowest that a search found in this cell. The orbitals with a U have less symmetry than the starting structure, and the atoms were free to follow.", "Whether the band gap is direct is left open, since the calculated cell, of 50 atoms, is nearly 10 copies of a smaller one, whose bands it folds together."]}, "run_times": {"relaxation_and_ground_state": ["The learned potential PET-OMat, first guess at the structure, which DFT may not use (25 atoms): 9 s on 4 vCPUs (Intel Xeon).", "r²SCAN+U single point, 82 runs: from 13 s (25 atoms, 36 k-points, spin-polarised) to 9.2 min (50 atoms, 48 k-points, spin-polarised, light settings) on 16 vCPUs (AMD EPYC), summing to 1.9 h.", "r²SCAN+U search for the lowest filling of the orbitals, 3 runs (25 atoms, spin-polarised, light settings): from 13 min (12 k-points) to 17 min (9 k-points) on 4 vCPUs (AMD EPYC), summing to 44 min.", "r²SCAN+U search for the lowest filling of the orbitals (50 atoms, 8 k-points, spin-polarised, light settings): 53 s on 16 vCPUs (AMD EPYC).", "r²SCAN+U relaxation, 9 runs (spin-polarised): from 61 s (25 atoms, 144 k-points, 2 steps) to 6.9 min (50 atoms, 36 k-points, 13 steps) on 16 vCPUs (AMD EPYC), summing to 36 min.", "r²SCAN+U single point (25 atoms, 36 k-points, spin-polarised): 71 s on 16 vCPUs (AMD EPYC).", "r²SCAN+U single point with band energies, 3 runs (50 atoms, 72 k-points, spin-polarised): from 4.7 min (bands at 15 k-points) to 9.7 min (bands at 83 k-points) on 16 vCPUs (AMD EPYC), summing to 20 min.", "Together these used 49 vCPU-hours."]}}